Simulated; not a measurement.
{"formula": "Fe2Pd", "space_group": "Fd-3m", "property": "orbital make-up of the electronic states", "method": {"name": "r²SCAN, with Löwdin's projections of the states", "program": "our DFT code", "known_error": "In our tests on 61 crystals, our DFT code and VASP agreed within 0.05 eV on a centre and 1 point on a share nine times in ten, but another choice of orbitals often changes a share by 10 to 60% of itself, and typically moves a centre by 0.1 eV, or by 0.3 for an early metal's d and 0.7 for a metal's p."}, "notes": ["Our DFT code projects the states on free atoms' orbitals, made orthogonal by Löwdin's method, and our own script averages over energy, so counts and shares are approximate.", "A shell's centre is the mean energy of the middle 80% of its filled states, over all its element's atoms, and its marks are the means around their 10% and 90% points. Its count includes its share of the bonds, so a formally empty shell has one too.", "Energies are from the Fermi level, and states are counted down to −12 eV. A shell may have gaps between its marks, so its centre is a mean and needn't be a level. Weight in a distant band can pull a mark far out, and the centre too.", "Densities of states are of both spins, and are converged to about 5%, except beside narrow peaks and in dips. Those at the Fermi level are averaged over about 0.1 eV, so beside a steep edge they take in its tail.", "The rest of the states lies in shells that aren't named, such as most elements' outer s, or in no orbital, as between the atoms. Most metals' empty p shells aren't projected on, so their neighbours' counts and shares take in part of that weight.", "The remaining notes are on the crystal's structure and ground state.", "r²SCAN puts the magnetic metals Cr, Fe and Co too low in energy beside many of their compounds, so one that has been made can seem unstable, most of all where that element is among its competing phases.", "r²SCAN can give a metal moments that are too large, or that the real one lacks, and can choose the wrong order."], "values": {"filled_shells": {"Fe 3d": {"electrons_per_atom": 6.7, "centre_eV": -2.66, "lower_mark_eV": -4.8, "upper_mark_eV": -0.9}, "Pd 4d": {"electrons_per_atom": 9.3, "centre_eV": -3.17, "lower_mark_eV": -4.9, "upper_mark_eV": -1.4}}, "states_at_the_fermi_level_per_eV_per_atom": 0.48, "mean_states_per_eV_per_atom_in_ranges_from_the_fermi_level": {"−1.5 to 0 eV": 1.16, "−0.3 to 0 eV": 0.49, "0 to 0.3 eV": 0.54, "0 to 1.5 eV": 0.59}, "shares_at_the_fermi_level_percent": {"Fe 3d": 66, "Pd 4d": 15, "the rest": 19}, "states_at_the_fermi_level_per_eV_per_atom_of_its_element": {"Fe 3d": 0.48, "Pd 4d": 0.21}}, "structure": {"origin_choice": 2, "cell": {"a": 6.792}, "sites": [["Fe", "16c", 0, 0, 0], ["Pd", "8b", 0.375, 0.375, 0.375]], "relaxed_in": "r²SCAN", "starting_structure": "a calculated one from the Open Quantum Materials Database"}, "ground_state": {"method": "r²SCAN", "program": "our DFT code", "energy_above_hull_meV_per_atom": 73, "magnetic_order": "ferromagnetic"}, "notes_on_the_results": {"notes": ["Within 1.5 eV of the Fermi level the density of states, per eV and atom and averaged over about 0.1 eV, is highest (2.29) at the lower end of that range. Within 1.5 eV of the Fermi level it is lowest (0.46) at +0.60 eV."]}, "run_times": {"this_property": ["Our DFT code, r²SCAN single point with density of states (6 atoms, 9×9×9 k-mesh, 17×17×17 k-mesh for the density of states, spin-polarised): 39 s on 4 vCPUs (AMD EPYC)."]}}